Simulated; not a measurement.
{"formula": "K2PbBe2F8", "space_group": "R-3m", "property": "vacancy", "of": {"defect": "Pb vacancy", "charge": 0}, "method": {"name": "r²SCAN supercell, relaxed in a fixed cell", "program": "dft", "known_error": "In 25 pure metals the vacancy's energy was 0.3 eV from the measured one on average and up to 1.1 eV off, and five vacancies other than O's in compounds with a gap were 0.2 to 1.1 eV too low; no alloy or metallic compound was checked, and of magnetic compounds only two oxides, whose O vacancies were 0.3 and 0.9 eV too high."}, "notes": ["Only the neutral defect was calculated, though in a crystal with a gap a charged one may cost less.", "The values leave out spin–orbit coupling.", "The remaining notes are on the crystal's structure and ground state.", "Without spin–orbit coupling, the gap in r²SCAN of a halide of Tl or Pb is typically about 10% too narrow.", "With spin–orbit coupling a gap in r²SCAN is usually too narrow, so it needn't be nearer the real one than the gap without."], "structure": {"cell": {"a": 5.401, "c": 20.465}, "sites": [["K", "6c", 0, 0, 0.2025], ["Pb", "3a", 0, 0, 0], ["Be", "6c", 0, 0, 0.403], ["F", "6c", 0, 0, 0.3279], ["F", "18h", 0.1566, 0.8434, 0.5717]], "relaxed_in": "r²SCAN", "starting_structure": "a measured one from the Crystallography Open Database"}, "values": {"formation_energy_with_its_atom_put_in_its_element_eV": null, "element_as": null, "change_of_net_moment_muB": null}, "ground_state": {"method": "r²SCAN", "program": "dft", "energy_above_hull_meV_per_atom": 0, "magnetic_order": "none"}, "notes_on_the_results": {"notes": ["Its energy isn't settled. Of the 39 atoms over 5.4 Å away, it moves 2 by more than the 0.5 Å that is allowed. The largest such move is F's 0.52 Å, so the supercell may be too small for it, or the crystal unstable. In a supercell of 78 atoms that repeats every 10.7 Å, the calculation gave 7.33 eV for the vacancy, against fcc Pb (space group Fm-3m). The vacancy is set against the supercell relaxed without it, which lies 0.15 eV under the undistorted crystal. A lone vacancy's energy in this crystal may be very different, so nothing here counts as a value. A learned potential (PET-OMat) gave DFT its first guess. Four further starting structures for DFT had a new bond between two of the vacancy's anions. One of those gave the lowest form, though those anions moved apart again. Its lead over the other forms may include the crystal's own gain."]}, "run_times": {"this_property": ["The learned potential PET-OMat, relaxations of a supercell with a vacancy (77 atoms, 1 defect position): 1.7 min on 16 vCPUs (AMD EPYC).", "r²SCAN relaxation in a fixed cell, 11 runs (8 k-points): from 40 s (77 atoms, 12 steps) to 2.3 min (77 atoms, 21 steps) on 16 vCPUs, summing to 14 min.", "r²SCAN single point, 19 runs: from 18 s to 1.7 min (both of those: 77 atoms, 8 k-points, spin-polarised) on 16 vCPUs, summing to 15 min.", "r²SCAN single point, 2 runs (13 atoms): 12 s (48 k-points) and 15 s (108 k-points) on 4 vCPUs (Intel Xeon).", "Together these used 8.3 vCPU-hours.", "Its runs, timed or not, include those on the perfect crystal, but not any shared ones behind its element's energy."]}}